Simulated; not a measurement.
{"formula": "FrPtAtO6", "space_group": "P312", "property": "band gap", "method": {"name": "HSE06, without phonons or spin–orbit coupling, but for the values that name the coupling", "program": "dft", "known_error": "We have no test on such crystals, and in our tests on nine compounds of Pd, Pt or Ir without moments, none an oxide, fluoride or chloride, HSE06 missed the measured gap by 0.3 eV on average, either way."}, "notes": ["The change that spin–orbit coupling makes to the gap is from HSE06 made self-consistent with it.", "The remaining notes are on the crystal's structure and ground state.", "Nearly all the compounds of At and Fr from which the hull is built are copies of like elements' compounds, so a missing competing phase is likelier than usual.", "Spin–orbit coupling, left out unless a result names it, is strong in At. In our r²SCAN tests it raised four astatides' formation energies by 0.2 eV per At atom, lowered KAtF₄'s by as much, and narrowed the astatides' gaps by up to 0.9 eV."], "structure": {"cell": {"a": 5.348, "c": 7.007}, "sites": [["Fr", "1a", 0, 0, 0], ["Pt", "1d", "1/3", "2/3", 0.5], ["At", "1f", "2/3", "1/3", 0.5], ["O", "6l", 0.0096, 0.3728, 0.6573]], "relaxed_in": "r²SCAN", "starting_structure": "a guess, made by putting other elements into another crystal's structure, with its cell estimated from like compounds, by learned potentials and a fit to DFT's volumes"}, "values": {"band_gap_eV": 2.06, "gap_type": "indirect", "valence_top_at": "M", "conduction_bottom_at": "Γ", "least_direct_gap_eV": 2.27, "least_direct_gap_at": "M", "band_gap_with_spin_orbit_eV": 1.9, "least_direct_gap_with_spin_orbit_eV": 1.98}, "ground_state": {"method": "r²SCAN", "program": "dft", "energy_above_hull_meV_per_atom": 64, "band_gap_eV": 1.12, "band_gap_with_spin_orbit_eV": 1.0, "magnetic_order": "none"}, "notes_on_the_results": {"notes": ["The coupling changes the ground state's gap by at most a third, and on average narrows its direct gaps by under a third of the least one, so the bands are taken not to be inverted by it."]}, "run_times": {"this_property": ["HSE06 single point with band energies (9 atoms, 81 k-points, bands at 4 k-points): 28 s on 16 vCPUs (AMD EPYC).", "HSE06+SOC single point with band energies (9 atoms, 81 k-points, bands at 3 k-points): 43 min on 32 vCPUs (Intel Xeon).", "Together these used 23 vCPU-hours."]}}